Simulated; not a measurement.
{"formula": "SrMoO3", "space_group": "P2_1/m", "property": "a calculation that gave no result", "of": {"calculation": "the phonons' Boltzmann equation", "settings": {"functional": "r2SCAN+U", "temperature": 300, "grain": 100}}, "method": {"name": "the phonons' Boltzmann equation, for the crystal as relaxed in r²SCAN+U (U = 2.7 eV on Mo)", "program": "dft"}, "notes": ["The remaining notes are on the crystal's structure and ground state.", "The gap in r²SCAN+U may be too narrow, but a U on Mo or W can also open a gap in a crystal that is really a metal.", "r²SCAN+U can choose the wrong magnetic order, or give one to a crystal that really has none.", "With a U, an order of the d orbitals can distort a crystal far more than it really does."], "caution": "Some of these results are doubtful; see the notes after them.", "structure": {"cell": {"a": 5.624, "b": 8.088, "c": 5.645, "beta": 91.39}, "sites": [["Sr", "2e", 0.0165, 0.25, 0.5027], ["Sr", "2e", 0.5165, 0.25, 0.0057], ["Mo", "2a", 0, 0, 0], ["Mo", "2d", 0.5, 0, 0.5], ["O", "2e", 0.4799, 0.25, 0.559], ["O", "2e", 0.9999, 0.25, 0.9535], ["O", "4f", 0.2294, 0.5323, 0.7208], ["O", "4f", 0.2732, 0.0204, 0.2252]], "relaxed_in": "r²SCAN+U (U = 2.7 eV on Mo)", "starting_structure": "a calculated one from the Open Quantum Materials Database"}, "ground_state": {"method": "r²SCAN+U", "program": "dft", "energy_above_hull_meV_per_atom": 5, "magnetic_order": "antiferromagnetic"}, "notes_on_the_results": {"notes": ["Those differ slightly, which adds to the error of any difference between the runs, and can by itself fail a check.", "The conductivity isn't settled, since in 2 of the 18 pairs of displaced supercells the electrons settled with other magnetic moments than the crystal's at rest.", "The remaining notes are on the crystal's structure and ground state.", "The crystal's relaxation began in space group Pnma with 20 atoms in the primitive cell, and didn't keep that symmetry.", "The crystal lies 5 meV per atom above another structure of this formula, one from the Materials Project in space group P-1."]}, "run_times": {"this_calculation": ["Drawing of randomly displaced supercells: 3 s on 4 vCPUs (AMD EPYC).", "r²SCAN+U single point, 35 runs (spin-polarised): from 83 s (120 atoms, 4 k-points) to 29 min (200 atoms, 2×2×2 k-mesh) on 16 vCPUs, summing to 5.2 h.", "r²SCAN+U single point, with its SCF unconverged, 5 runs (4 k-points, spin-polarised): from 13 min (120 atoms) to 1.8 h (200 atoms) on 16 vCPUs (AMD EPYC), summing to 5.3 h.", "r²SCAN+U single point, 5 runs (4 k-points, spin-polarised): from 60 min (120 atoms) to 3.6 h (200 atoms) on 32 vCPUs, summing to 12 h.", "Together these used 538 vCPU-hours."]}}